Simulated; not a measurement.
{"formula": "AgSb2As", "space_group": "P4mm", "property": "band gap", "method": {"name": "HSE06, without phonons or spin–orbit coupling, but for the values that name the coupling", "program": "dft", "known_error": "In our tests HSE06 closed several narrow gaps, of up to 0.3 eV, and an optical one of 0.75 eV. A zero can also be false where the real crystal has a lower symmetry."}, "values": {"band_gap_eV": 0.0, "band_gap_with_spin_orbit_eV": 0.0}, "structure": {"cell": {"a": 4.083, "c": 5.833}, "sites": [["Ag", "1a", 0, 0, 0], ["Sb", "1a", 0, 0, 0.4973], ["Sb", "1b", 0.5, 0.5, 0.9777], ["As", "1b", 0.5, 0.5, 0.5232]], "relaxed_in": "r²SCAN", "starting_structure": "a calculated one from the Alexandria database"}, "ground_state": {"method": "r²SCAN", "program": "dft", "energy_above_hull_meV_per_atom": 129, "band_gap_eV": 0.0, "band_gap_with_spin_orbit_eV": 0.0, "magnetic_order": "none"}, "notes_on_the_results": {"notes": ["When HSE06 is made self-consistent with spin–orbit coupling, there is still no gap."]}, "run_times": {"this_property": ["HSE06 single point with band energies (4 atoms, 245 k-points, bands at 7 k-points): 46 s on 16 vCPUs (Intel Xeon 6975P-C).", "r²SCAN+SOC single point with band energies (4 atoms, 256 k-points, with a search for the band edges over many further k-points): 14 s on 16 vCPUs (AMD EPYC).", "HSE06+SOC single point with band energies (4 atoms, 245 k-points, bands at 3 k-points): 4.5 min on 16 vCPUs (AMD EPYC).", "Together these used 89 vCPU-minutes."]}}